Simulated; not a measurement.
{"formula": "Ir2S3", "space_group": "Pbcn", "property": "infrared spectrum", "method": {"name": "r²SCAN, from the harmonic vibrations at Γ and the Born charges", "program": "dft", "known_error": "In our tests of r²SCAN on 200 measured infrared and Raman lines of 41 crystals, half of the frequencies were within 1.6% and nine in ten within 7%, soft ones worst, but no intensity was compared with a measurement."}, "notes": ["By symmetry, the optical modes are 7Ag + 8B1g + 7B2g + 8B3g, seen in Raman spectra alone; 7B1u + 6B2u + 7B3u, seen in infrared spectra alone; and 7Au, seen in neither.", "Only a few kinds of bond are examined in naming a mode's motion, so it may also stretch others.", "The lines are at their harmonic, transverse frequencies. Stability away from Γ wasn't calculated. Intensities are areas, averaged over directions and for a mole of the formula as it's written. A relative one has the largest as 100, and is null where symmetry forbids the line. Brackets give the direction of the field that is absorbed. Only the main shares of the kinetic energy are given.", "The values leave out spin–orbit coupling."], "values": {"infrared_active_lines": 20, "strongest_line_cm-1": 385, "its_intensity_km_per_mol": 165, "total_intensity_km_per_mol": 559, "highest_polar_longitudinal_frequency_cm-1": 442, "lines": [{"frequency_cm-1": 93, "symmetry": "B3u (∥ a)", "relative_intensity": 4, "raman_active": false, "kinetic_energy": "Ir 85%"}, {"frequency_cm-1": 104, "symmetry": "Au", "relative_intensity": null, "raman_active": false, "kinetic_energy": "Ir 85%, S 15%"}, {"frequency_cm-1": 121, "symmetry": "B1u (∥ c)", "relative_intensity": 0, "raman_active": false, "kinetic_energy": "Ir 92%"}, {"frequency_cm-1": 125, "symmetry": "B3g", "relative_intensity": null, "raman_active": true, "kinetic_energy": "Ir 95%"}, {"frequency_cm-1": 128, "symmetry": "Au", "relative_intensity": null, "raman_active": false, "kinetic_energy": "Ir 93%"}, {"frequency_cm-1": 129, "symmetry": "B1g", "relative_intensity": null, "raman_active": true, "kinetic_energy": "Ir 94%"}, {"frequency_cm-1": 131, "symmetry": "B1u (∥ c)", "relative_intensity": 3, "raman_active": false, "kinetic_energy": "Ir 93%"}, {"frequency_cm-1": 140, "symmetry": "Ag", "relative_intensity": null, "raman_active": true, "kinetic_energy": "Ir 87%"}, {"frequency_cm-1": 146, "symmetry": "B3g", "relative_intensity": null, "raman_active": true, "kinetic_energy": "Ir 90%"}, {"frequency_cm-1": 147, "symmetry": "B1g", "relative_intensity": null, "raman_active": true, "kinetic_energy": "Ir 100%"}, {"frequency_cm-1": 151, "symmetry": "B3u (∥ a)", "relative_intensity": 0, "raman_active": false, "kinetic_energy": "Ir 98%"}, {"frequency_cm-1": 152, "symmetry": "B3g", "relative_intensity": null, "raman_active": true, "kinetic_energy": "Ir 97%"}, {"frequency_cm-1": 157, "symmetry": "B2u (∥ b)", "relative_intensity": 0, "raman_active": false, "kinetic_energy": "Ir 99%"}, {"frequency_cm-1": 160, "symmetry": "Ag", "relative_intensity": null, "raman_active": true, "kinetic_energy": "Ir 97%"}, {"frequency_cm-1": 168, "symmetry": "B2g", "relative_intensity": null, "raman_active": true, "kinetic_energy": "Ir 98%"}, {"frequency_cm-1": 171, "symmetry": "Au", "relative_intensity": null, "raman_active": false, "kinetic_energy": "Ir 99%"}, {"frequency_cm-1": 173, "symmetry": "B2u (∥ b)", "relative_intensity": 3, "raman_active": false, "kinetic_energy": "Ir 98%"}, {"frequency_cm-1": 176, "symmetry": "B2g", "relative_intensity": null, "raman_active": true, "kinetic_energy": "Ir 97%"}, {"frequency_cm-1": 178, "symmetry": "Ag", "relative_intensity": null, "raman_active": true, "kinetic_energy": "Ir 99%"}, {"frequency_cm-1": 182, "symmetry": "B2g", "relative_intensity": null, "raman_active": true, "kinetic_energy": "Ir 100%"}, {"frequency_cm-1": 187, "symmetry": "B1g", "relative_intensity": null, "raman_active": true, "kinetic_energy": "Ir 97%"}, {"frequency_cm-1": 303, "symmetry": "B3g", "relative_intensity": null, "raman_active": true, "kinetic_energy": "S 100%"}, {"frequency_cm-1": 304, "symmetry": "B1u (∥ c)", "relative_intensity": 0, "raman_active": false, "kinetic_energy": "S 96%"}, {"frequency_cm-1": 307, "symmetry": "B1g", "relative_intensity": null, "raman_active": true, "kinetic_energy": "S 100%"}, {"frequency_cm-1": 313, "symmetry": "Ag", "relative_intensity": null, "raman_active": true, "kinetic_energy": "S 91%"}, {"frequency_cm-1": 318, "symmetry": "B3u (∥ a)", "relative_intensity": 1, "raman_active": false, "kinetic_energy": "S 94%"}, {"frequency_cm-1": 330, "symmetry": "B3u (∥ a)", "relative_intensity": 10, "raman_active": false, "kinetic_energy": "S 97%"}, {"frequency_cm-1": 331, "symmetry": "Au", "relative_intensity": null, "raman_active": false, "kinetic_energy": "S 95%", "motion": "stretches Ir–S"}, {"frequency_cm-1": 336, "symmetry": "B2g", "relative_intensity": null, "raman_active": true, "kinetic_energy": "S 99%"}, {"frequency_cm-1": 340, "symmetry": "B3g", "relative_intensity": null, "raman_active": true, "kinetic_energy": "S 92%"}, {"frequency_cm-1": 341, "symmetry": "B1u (∥ c)", "relative_intensity": 23, "raman_active": false, "kinetic_energy": "S 96%", "motion": "stretches Ir–S"}, {"frequency_cm-1": 345, "symmetry": "B3u (∥ a)", "relative_intensity": 17, "raman_active": false, "kinetic_energy": "S 89%", "motion": "stretches Ir–S"}, {"frequency_cm-1": 350, "symmetry": "B3g", "relative_intensity": null, "raman_active": true, "kinetic_energy": "S 95%", "motion": "stretches Ir–S"}, {"frequency_cm-1": 353, "symmetry": "Au", "relative_intensity": null, "raman_active": false, "kinetic_energy": "S 86%", "motion": "stretches Ir–S"}, {"frequency_cm-1": 359, "symmetry": "Ag", "relative_intensity": null, "raman_active": true, "kinetic_energy": "S 98%", "motion": "stretches Ir–S"}, {"frequency_cm-1": 364, "symmetry": "B3u (∥ a)", "relative_intensity": 28, "raman_active": false, "kinetic_energy": "S 88%", "motion": "stretches Ir–S"}, {"frequency_cm-1": 365, "symmetry": "B1g", "relative_intensity": null, "raman_active": true, "kinetic_energy": "S 95%"}, {"frequency_cm-1": 365, "symmetry": "B2g", "relative_intensity": null, "raman_active": true, "kinetic_energy": "S 100%", "motion": "stretches Ir–S"}, {"frequency_cm-1": 368, "symmetry": "B1u (∥ c)", "relative_intensity": 75, "raman_active": false, "kinetic_energy": "S 84%, Ir 16%", "motion": "stretches Ir–S"}, {"frequency_cm-1": 370, "symmetry": "B2u (∥ b)", "relative_intensity": 0, "raman_active": false, "kinetic_energy": "S 95%", "motion": "stretches Ir–S"}, {"frequency_cm-1": 371, "symmetry": "Au", "relative_intensity": null, "raman_active": false, "kinetic_energy": "S 96%", "motion": "stretches Ir–S"}, {"frequency_cm-1": 373, "symmetry": "B2u (∥ b)", "relative_intensity": 7, "raman_active": false, "kinetic_energy": "S 97%", "motion": "stretches Ir–S"}, {"frequency_cm-1": 375, "symmetry": "Ag", "relative_intensity": null, "raman_active": true, "kinetic_energy": "S 97%", "motion": "stretches Ir–S"}, {"frequency_cm-1": 377, "symmetry": "B1g", "relative_intensity": null, "raman_active": true, "kinetic_energy": "S 99%", "motion": "stretches Ir–S"}, {"frequency_cm-1": 385, "symmetry": "B2u (∥ b)", "relative_intensity": 100, "raman_active": false, "kinetic_energy": "S 86%", "motion": "stretches Ir–S"}, {"frequency_cm-1": 386, "symmetry": "Ag", "relative_intensity": null, "raman_active": true, "kinetic_energy": "S 98%", "motion": "stretches Ir–S"}, {"frequency_cm-1": 393, "symmetry": "B1u (∥ c)", "relative_intensity": 4, "raman_active": false, "kinetic_energy": "S 95%", "motion": "stretches Ir–S"}, {"frequency_cm-1": 396, "symmetry": "B3g", "relative_intensity": null, "raman_active": true, "kinetic_energy": "S 97%", "motion": "stretches Ir–S"}, {"frequency_cm-1": 397, "symmetry": "B1g", "relative_intensity": null, "raman_active": true, "kinetic_energy": "S 98%", "motion": "stretches Ir–S"}, {"frequency_cm-1": 404, "symmetry": "B2g", "relative_intensity": null, "raman_active": true, "kinetic_energy": "S 98%", "motion": "stretches Ir–S"}, {"frequency_cm-1": 422, "symmetry": "B3u (∥ a)", "relative_intensity": 58, "raman_active": false, "kinetic_energy": "S 95%", "motion": "stretches Ir–S"}, {"frequency_cm-1": 427, "symmetry": "B2g", "relative_intensity": null, "raman_active": true, "kinetic_energy": "S 99%", "motion": "stretches Ir–S"}, {"frequency_cm-1": 432, "symmetry": "Au", "relative_intensity": null, "raman_active": false, "kinetic_energy": "S 100%", "motion": "stretches Ir–S"}, {"frequency_cm-1": 442, "symmetry": "B2u (∥ b)", "relative_intensity": 0, "raman_active": false, "kinetic_energy": "S 100%", "motion": "stretches Ir–S"}, {"frequency_cm-1": 442, "symmetry": "B1u (∥ c)", "relative_intensity": 4, "raman_active": false, "kinetic_energy": "S 94%", "motion": "stretches Ir–S"}, {"frequency_cm-1": 460, "symmetry": "B3g", "relative_intensity": null, "raman_active": true, "kinetic_energy": "S 99%", "motion": "stretches Ir–S"}, {"frequency_cm-1": 471, "symmetry": "B1g", "relative_intensity": null, "raman_active": true, "kinetic_energy": "S 99%", "motion": "stretches Ir–S"}]}, "structure": {"cell": {"a": 8.502, "b": 6.027, "c": 6.167}, "sites": [["Ir", "8d", 0.1078, 0.2493, 0.0297], ["S", "4c", 0, 0.5452, 0.25], ["S", "8d", 0.1502, 0.1093, 0.391]], "relaxed_in": "r²SCAN", "starting_structure": "a calculated one from the Materials Project"}, "ground_state": {"method": "r²SCAN", "program": "dft", "energy_above_hull_meV_per_atom": 0, "magnetic_order": "none"}, "notes_on_the_results": {"notes": ["The Born charges, as means over directions and each element's atoms, are −1.71 for Ir and 1.14 for S. A line's dipole needn't follow from the mean Born charges, since their principal values run from −2.68 to −0.80 for Ir and from 0.58 to 1.93 for S.", "The remaining notes are on the crystal's structure and ground state.", "At its size, the gap in r²SCAN is typically 20 to 40% too narrow, by our tests, and can be under half the real one."]}, "run_times": {"this_property": ["r²SCAN DFPT Γ-point phonons, permittivity and Born charges with their ground state (20 atoms, 72 k-points, further k-points of its own for the field's response): 2.4 min on 16 vCPUs (AMD EPYC)."]}}